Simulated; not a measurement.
{"material": "amorphous Zr₃₅Ta₂₈Nb₂₇Ge₁₀ oxide", "family": "optical oxide films and glasses", "design": {"base": "Zr", "second": "Ge", "second_percent": 10, "third": "Ta", "third_percent": 28, "fourth": "Nb", "fourth_percent": 27}, "nominal_atomic_percent": {"Ge": 3.05, "Nb": 8.24, "O": 69.47, "Ta": 8.55, "Zr": 10.69}, "method": "One cell of this glass, which learned potentials quenched from the melt and DFT then relaxed. One cell's values scatter about the glass's. Springs kept the hot anions from pairing. So fast a quench leaves more disorder than a real glass has, and the composition may really crystallise or unmix. VASP then calculated the cells in r²SCAN+rVV10 at one k-point, without spin. A cell counts as relaxed if no force is over 0.15 eV/Å. A learned potential proposes how the ions follow a strain or a field, and directions in which it slides are pinned. That can leave one cell's modulus a fifth too high. The moduli are Voigt's averages, an upper bound. Neighbours are counted within 1.32 times the cation's usual distance to its three nearest anions, and their means are over the cations. The mean bond length averages each kind of bond's median. The formation energy is from the elements' crystals and molecules, whose runs had their own cutoff and k-meshes, with no correction. The electrons' responses are plain r²SCAN's. The spectrum is of independent electrons on a finer mesh, with the empty bands raised by HSE06's shift. Tauc's line is fitted where α is 30,000 to 200,000 per cm, and no gap is given where it ends well below the cells' lowest transitions. The index is at 633 nm, from ε∞ in a finite field, with that spectrum's dispersion.", "check_against_measurements": {"summary": "Against measurements on dense films and bulk glasses of oxides and oxynitrides, this method's mean error, and its root-mean-square error in a change, were: density 1% low and 5% (45 cases); Young's modulus 18% low and 21% (29 cases); index 1% high and 3% (34 cases); dielectric constant κ 3% low and 37% (76 cases); Tauc gap 13% low and 23% (31 cases, and 1 with no value). Over amorphous materials of all sorts, they were 1% high and 2% for 50 bond lengths, and 1% high and 13% for 53 coordination numbers. No formation energy or thermal conductivity was compared.", "properties": {"density": {"bar": "met", "least_change_taken_as_resolved": "12%"}, "Young's modulus": {"bar": "missed, with an error in a change of 21% (23% among films), against a bar of 11% and 64% for predicting no change", "least_change_taken_as_resolved": "26%"}, "refractive index": {"bar": "missed, with an error in a change of 4.1% among films, against a bar of 3.5% and 19% for predicting no change", "least_change_taken_as_resolved": "7%"}, "dielectric constant κ": {"bar": "missed, with an error in a change of 37% (45% among films), against a bar of 15% and 90% for predicting no change", "least_change_taken_as_resolved": "57%"}, "Tauc gap": {"bar": "missed, with an error in a change of 23%, against a bar of 9% and 39% for predicting no change", "least_change_taken_as_resolved": "26%"}, "mean bond length": {"bar": "missed, with an error in a change of 2.7% among films, against a bar of 2% and 22% for predicting no change", "least_change_taken_as_resolved": "4%"}, "mean coordination number": {"bar": "missed, with an error in a change of 13% (15% among films), against a bar of 10% and 69% for predicting no change", "least_change_taken_as_resolved": "17%"}}}, "known_limit": "In the comparison with measurements, five of nine films with much La or Zr had a calculated κ of 1.6 to 1.8 times the measured one, though two of LaLuO₃ had a third too little. So a rise in κ that comes from adding either may not be real.", "atoms_in_the_cell": {"Ge": 3, "Nb": 8, "O": 68, "Ta": 8, "Zr": 11}, "density_g_per_cm3": 6.035, "youngs_modulus_gpa": 97.921, "mean_coordination": 6.0, "mean_bond_length_angstrom": 2.035, "formation_energy_ev_per_atom": -3.056, "bulk_modulus_gpa": 82.969, "shear_modulus_gpa": 37.567, "failures": [], "structure_from_the_learned_potential": {"cubic_cell_side_angstrom": 10.778, "positions_angstrom": {"Ge": [[1.022, 8.437, 10.163], [7.484, 1.879, 10.063], [2.489, 1.81, 4.548]], "Nb": [[0.664, 5.301, 8.534], [10.63, 0.393, 3.444], [6.866, 3.794, 7.829], [8.399, 7.162, 7.209], [6.59, 4.868, 1.697], [7.044, 3.147, 4.545], [9.049, 10.197, 5.901], [2.767, 1.43, 0.158]], "O": [[0.47, 1.731, 4.732], [7.264, 9.637, 5.327], [8.835, 10.591, 3.828], [4.035, 0.125, 1.091], [10.276, 5.462, 2.538], [1.598, 10.083, 6.997], [0.134, 4.613, 5.188], [4.168, 4.867, 4.563], [8.392, 4.323, 1.263], [2.125, 7.801, 5.287], [8.872, 3.453, 4.557], [6.893, 1.572, 5.376], [10.291, 4.677, 10.248], [9.966, 1.778, 2.289], [6.239, 4.196, 5.891], [4.263, 1.4, 4.123], [6.123, 3.001, 2.836], [1.469, 4.379, 1.377], [10.701, 9.688, 5.088], [2.999, 6.328, 1.271], [6.103, 7.854, 4.02], [4.995, 6.688, 6.328], [6.99, 8.324, 7.632], [4.529, 6.526, 9.921], [2.381, 2.75, 6.076], [9.175, 2.11, 10.571], [9.455, 8.936, 7.287], [1.595, 5.873, 6.971], [8.556, 3.691, 7.169], [3.846, 8.625, 7.941], [4.597, 0.634, 6.968], [6.339, 1.591, 0.628], [0.297, 7.187, 0.38], [0.343, 10.28, 1.933], [7.956, 0.009, 9.92], [6.113, 10.73, 3.148], [6.369, 8.593, 1.555], [2.055, 5.726, 3.577], [3.616, 2.444, 1.707], [2.868, 0.276, 9.408], [5.612, 8.803, 9.968], [7.156, 5.859, 8.327], [0.075, 9.879, 9.991], [3.394, 2.789, 9.882], [6.867, 6.233, 0.534], [3.83, 8.571, 2.676], [2.197, 5.163, 9.589], [8.417, 7.766, 10.006], [2.252, 3.278, 3.634], [3.916, 9.582, 5.216], [5.181, 5.859, 2.668], [8.462, 9.791, 1.431], [4.907, 4.447, 8.252], [9.346, 1.062, 6.582], [6.731, 1.993, 8.433], [2.636, 8.703, 10.762], [8.701, 7.684, 3.429], [2.008, 0.159, 3.796], [1.043, 7.642, 8.604], [0.41, 3.623, 7.856], [7.306, 5.196, 3.596], [1.202, 8.059, 2.871], [0.954, 1.73, 0.385], [9.637, 6.129, 8.339], [7.627, 6.347, 5.696], [7.32, 3.855, 9.806], [9.974, 7.008, 5.842], [4.923, 4.315, 0.715]], "Ta": [[5.164, 1.257, 2.105], [2.58, 9.03, 3.918], [3.993, 4.657, 9.828], [7.356, 9.105, 10.673], [1.134, 6.421, 1.961], [5.754, 6.149, 4.697], [7.484, 9.03, 3.181], [3.264, 10.341, 7.726]], "Zr": [[10.419, 3.556, 1.18], [8.465, 5.606, 10.12], [2.252, 4.732, 5.35], [9.321, 5.765, 4.318], [4.282, 7.981, 0.771], [10.304, 2.927, 6.141], [3.433, 4.538, 2.474], [0.764, 8.173, 6.634], [9.902, 0.281, 0.454], [5.348, 7.327, 8.2], [5.46, 0.012, 5.24]]}}, "structure_relaxed_by_dft": {"cubic_cell_side_angstrom": 10.738, "positions_angstrom": {"Ge": [[1.039, 8.36, 10.163], [7.472, 1.929, 10.01], [2.777, 1.775, 4.529]], "Nb": [[0.621, 5.221, 8.52], [10.671, 0.578, 3.362], [6.733, 3.828, 7.813], [8.351, 7.177, 7.138], [6.545, 4.936, 1.709], [6.833, 3.033, 4.549], [9.264, 10.112, 5.835], [2.843, 1.342, 0.022]], "O": [[0.286, 1.764, 4.804], [7.526, 9.514, 5.268], [8.979, 10.515, 3.754], [4.125, 0.067, 0.991], [10.203, 5.352, 2.55], [1.521, 9.809, 7.205], [0.091, 4.525, 5.198], [4.192, 4.958, 4.452], [8.331, 4.348, 1.271], [2.262, 7.777, 5.303], [8.656, 3.472, 4.602], [6.845, 1.389, 5.25], [10.247, 4.698, 10.172], [9.907, 1.847, 2.193], [6.049, 3.973, 5.955], [4.461, 1.339, 4.078], [6.007, 3.063, 2.784], [1.466, 4.346, 1.401], [0.221, 9.654, 4.972], [2.905, 6.357, 1.358], [5.89, 8.205, 4.158], [4.943, 6.707, 6.282], [6.904, 8.263, 7.562], [4.441, 6.55, 10.028], [2.666, 2.639, 6.061], [9.188, 2.15, 10.45], [9.521, 8.847, 7.245], [1.574, 5.835, 6.925], [8.445, 3.751, 7.194], [3.718, 8.426, 7.961], [5.129, 0.07, 7.055], [6.385, 1.628, 0.639], [0.231, 7.193, 0.475], [0.465, 10.335, 1.863], [7.921, 0.045, 9.88], [6.247, 10.705, 3.065], [6.363, 8.614, 1.552], [1.964, 5.658, 3.635], [3.601, 2.369, 1.67], [3.018, 0.312, 9.179], [5.594, 8.733, 9.93], [7.121, 5.854, 8.315], [0.089, 9.793, 9.889], [3.534, 2.781, 9.823], [6.859, 6.283, 0.51], [3.589, 8.719, 2.793], [2.145, 5.085, 9.598], [8.404, 7.767, 9.863], [2.306, 3.226, 3.661], [3.499, 9.984, 5.406], [5.16, 6.163, 2.548], [8.528, 9.71, 1.383], [4.839, 4.714, 8.221], [9.281, 0.971, 6.674], [6.639, 2.039, 8.413], [2.629, 8.706, 0.04], [8.529, 7.527, 3.345], [2.011, 0.385, 3.669], [1.028, 7.424, 8.682], [0.451, 3.549, 7.774], [7.12, 5.184, 3.616], [0.981, 7.992, 2.983], [1.023, 1.702, 0.242], [9.581, 6.068, 8.214], [7.498, 6.321, 5.654], [7.208, 3.876, 9.82], [9.892, 6.989, 5.731], [4.864, 4.368, 0.788]], "Ta": [[5.183, 1.241, 2.057], [2.237, 9.093, 3.97], [3.946, 4.678, 9.843], [7.33, 9.087, 10.588], [1.06, 6.38, 2.024], [5.674, 6.358, 4.603], [7.585, 9.076, 3.095], [3.359, 10.147, 7.512]], "Zr": [[10.356, 3.579, 1.137], [8.405, 5.633, 10.055], [2.227, 4.636, 5.351], [9.209, 5.658, 4.319], [4.269, 7.997, 0.92], [10.074, 2.893, 6.177], [3.4, 4.532, 2.468], [0.853, 7.97, 6.694], [9.96, 0.301, 0.361], [5.296, 7.2, 8.234], [5.52, 10.431, 5.158]]}}, "run_times": ["melt and quench on the learned potential PET-MAD-S 1.6 (with VASP's single points, to correct its pressure), 6 runs (98 to 102 atoms): 5,431 to 7,520 s each on 4 vCPUs (AMD EPYC, Intel Xeon).", "r²SCAN+rVV10 relaxation in VASP, 6 runs (98 to 102 atoms): 598 to 2,929 s each on 16 vCPUs (AMD EPYC, Intel Xeon).", "r²SCAN response to a field in VASP, 4 runs (98 to 102 atoms): 1,475 to 2,967 s each on 16 vCPUs (AMD EPYC, Intel Xeon).", "r²SCAN+rVV10 force constants in VASP, 4 runs (98 to 102 atoms): 800 to 1,332 s each on 16 vCPUs (AMD EPYC, Intel Xeon).", "r²SCAN+rVV10 elastic constants in VASP, 6 runs (98 to 102 atoms): 1,543 to 3,133 s each on 16 vCPUs (AMD EPYC, Intel Xeon).", "HSE06 levels in VASP, 4 runs (98 to 102 atoms): 299 to 340 s each on 16 vCPUs (AMD EPYC, Intel Xeon).", "r²SCAN optical spectrum in VASP, 4 runs (98 to 102 atoms): 615 to 1,963 s each on 16 vCPUs (AMD EPYC, Intel Xeon).", "r²SCAN response to a field in VASP (again, by damped steps, as the Born charges had missed their sum rule) (102 atoms): 6,467 s on 16 vCPUs (AMD EPYC)."]}